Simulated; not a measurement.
{"formula": "PbVSbO6", "space_group": "P312", "property": "point defect", "of": {"defect": "O vacancy"}, "method": {"name": "r²SCAN supercell at one k-point, searched from several starting structures in PBEsol, corrected for its size, and set against HSE06's band edges", "program": "VASP 6.6.1, with our DFT code for the band edges and the permittivity, and pydefect 0.10.1 for the correction", "known_error": "Seven anion vacancies' levels were 0.6 eV from measured ones on average; formation energies were 0.5 eV off for Schottky and Frenkel pairs, nearly all in halides, and a like calculation of neutral oxygen vacancies was 0.8 eV off."}, "notes": ["The band edges are HSE06's, by our DFT code, 1.6 eV apart. Aligned by the mean electrostatic potential, HSE06's valence-band top lies 0.45 eV below r²SCAN's, and its conduction-band bottom 0.43 eV above r²SCAN's, whose gap is 0.74 eV with the supercell's settings. These values leave out spin–orbit coupling, which narrows the ground state's gap by 0.02 eV. Unless it is said below, a deep level stays put while those edges move, so its depth changes by that edge's shift."], "caution": "Some of these results are doubtful; see the notes after them.", "structure": {"cell": {"a": 5.18, "c": 5.3}, "sites": [["Pb", "1a", 0, 0, 0], ["V", "1d", "1/3", "2/3", 0.5], ["Sb", "1f", "2/3", "1/3", 0.5], ["O", "6l", 0.0142, 0.3948, 0.7035]], "relaxed_in": "r²SCAN", "starting_structure": "a calculated one from the Alexandria database"}, "values": {"stable_charges": null, "transition_levels": null, "formation_energy_with_fermi_level_at_valence_band_top_eV": null, "formation_energy_with_fermi_level_in_mid_gap_eV": null}, "ground_state": {"method": "r²SCAN", "program": "our DFT code", "energy_above_hull_meV_per_atom": 75, "magnetic_order": "none"}, "notes_on_the_results": {"notes": ["By its imaginary polar vibration the perfect crystal would distort at 0 K, and these numbers are for the undistorted form.", "Charges from +2 to 0 were calculated, in a supercell of 72 atoms whose images lie 10.4 Å apart. There, at one mean-value k-point, away from Γ, VASP relaxed six defect structures with PBEsol, and then, with r²SCAN, the best at each charge that the defect held. A relaxation stops, often at its first step in the second functional, once it is predicted to gain under 4 meV more in the first or 8 meV in the second, and that gain is counted. One that runs out of steps may have up to 50 meV left. The size correction (after Kumagai and Oba) uses a static permittivity taken as 36 to over 200 by axis. In our DFT code's perturbation theory with r²SCAN a polar vibration is imaginary, at 93i cm⁻¹, so the crystal has no static permittivity of its own, and that vibration is taken as real and very soft.", "The defect's levels aren't settled, since the perfect crystal itself gains by the distortion that the defect sets off.", "What follows is what came out all the same, and none of it is settled. Started from the distortion around one of the defect's states, the perfect supercell falls by 0.27 eV in PBEsol, and each state's energy may hold a gain of that kind. As the Fermi level rises through the gap, the defect's charge goes from +2 to 0. (+2/0) lies 1.08 eV above the valence-band top and 0.53 eV below the conduction-band bottom. It takes more than one electron at once, but there the charge +1 lies 0.05 eV higher with its electron self-trapped (and its self-interaction taken out), so near that a negative U isn't shown.", "At a charge of +2, its nearest V (at first 1.88 Å away) moves about 0.35 Å outwards, and its nearest Sb (at first 1.98 Å away) moves about 0.3 Å outwards. At a charge of 0, its nearest V (at first 1.88 Å away) moves about 0.5 Å outwards, and its nearest Sb (at first 1.98 Å away) moves about 0.3 Å inwards.", "Formation energy, not settled: 0.60 eV with the Fermi level in mid-gap (−1.02 eV at the valence-band top and 1.15 eV at the conduction-band bottom), under the conditions of growth that favour the defect most, with a chemical potential, counted from the element at 0 K, of −1.22 eV for O, in equilibrium with solid PbSb₂O₆ from the Materials Project, solid V₂O₅ from our own calculations, solid Pb₂V₂O₇ from the Materials Project and solid V₇Sb₃O₂₄ (structure by analogy). Under the conditions that favour it least, it costs 0.12 eV more. Where the energy is below zero, the defect would form until it had moved the Fermi level. These energies put the crystal 75 meV per atom above its competing phases of other formulas, so it is taken as level with them, which narrows the chemical potentials' range or fixes them.", "At a charge of +1 the defect can capture a hole from the valence-band top, which frees 1.14 eV. Its luminescence isn't settled, since its levels aren't, so these numbers are only for information. The atoms then move, by 3.5 amu^½ Å in mass-weighted distance, and give 0.63 eV to phonons, so the emission peaks at 0.50 eV. Of that relaxation, 0.26 eV is the correction for the cell's size, mostly for the ions' polarisation beyond it. The motion and its forces are only those within the cell. By the forces that set off that motion, the phonons' mean energy is 64 meV, and so the Huang–Rhys factor is 9.9. That makes the band 0.47 eV wide at half its height in the cold, and 0.52 eV at 300 K. The two states' parabolas cross 0.10 eV up, which is the classical barrier to capture without light. Any error in HSE06's gap passes into these energies. This capture is at the level (+2/+1), 1.14 eV above the valence-band top and 0.48 eV below the conduction-band bottom. That isn't among the levels above, since the state at a charge of +1 misses being stable by 0.05 eV where it comes nearest. In that state the electron traps itself. 76% of its orbital is on one V. The V's 5 bonds to O, of 1.73 to 1.88 Å, change by between −0.04 and +0.14 Å.", "No run was made at a negative charge, since the search stops where PBEsol shows no level of the defect's own for more electrons, so such a state isn't ruled out.", "The remaining notes are on the crystal's structure and ground state.", "At its size, the gap in r²SCAN is typically 20 to 40% too narrow, by our tests, and can be under half the real one."]}, "run_times": {"this_property": ["Our DFT code, r²SCAN single point (9 atoms, 81 k-points): 8 s on 4 vCPUs (Intel Xeon).", "Our DFT code, HSE06 single point with band energies (9 atoms, 135 k-points, bands at 4 k-points): 71 s on 16 vCPUs (AMD EPYC).", "Our DFT code, r²SCAN single point with band energies (9 atoms, 6×6×6 k-mesh, bands at 4 k-points): 6 s on 4 vCPUs (Intel Xeon).", "Our DFT code, r²SCAN DFPT Γ-point phonons, permittivity and Born charges with their ground state (9 atoms, 7×7×7 k-mesh, further k-points of its own for the field's response): 28 s on 16 vCPUs (AMD EPYC).", "pydefect, finite-size charge corrections, 13 runs: 2 to 6 s each on 4 vCPUs, summing to 39 s.", "Its runs, timed or not, include those on the perfect crystal, and any on an element, but not those behind its hull of competing phases."]}}